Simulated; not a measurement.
{"formula": "Y2GeO5", "space_group": "P2_1/c", "property": "Seebeck coefficient against doping and temperature", "of": {"carriers": "holes"}, "method": {"name": "Boltzmann equation at a constant relaxation time, on HSE06's bands with spin–orbit coupling, as our own script fitted them to its levels and r²SCAN's", "program": "The DFT code and BoltzTraP2 26.3.1", "known_error": "In our only tests with gaps over 1 eV in r²SCAN, on three oxides and TiCoSb, whose gaps reach 2.2 eV, it fell short of all 14 measured coefficients, typically by a third."}, "notes": ["BoltzTraP2 interpolated the bands from 170 k-points that symmetry leaves distinct, and misses further points near the edges by about 1 meV.", "Each mass is that of one parabolic band with as many holes and the same conductivity or Seebeck coefficient.", "While one sign of carrier conducts, the coefficient depends on how the relaxation time changes with energy, and not on its length. The second set of values has scattering in proportion to the density of states, which in doped crystals missed measurements by more, nearly always falling short, and sometimes had the wrong sign.", "The highest power factor is sought among the dopings of 10¹⁷ to 10²¹ per cm³ that give the coefficient the carriers' own sign, and leave the Fermi level within 0.5 eV of the gap.", "Doping only moves the Fermi level in the static crystal's bands, which is crude at 10²¹ per cm³. Phonon drag and polarons are left out, and whether the crystal can be so doped or so heated isn't calculated.", "The remaining notes are on the crystal's structure and ground state.", "The gap in r²SCAN is typically 20 to 30% too narrow, by our tests."], "caution": "Some of these results are doubtful; see the notes after them.", "values": {"net_doping_per_cm3": [1e+18, 1e+19, 1e+20, 1e+21], "seebeck_coefficient_microvolt_per_K": {"300 K": [716, 518, 319, 119], "600 K": [760, 562, 363, 161], "900 K": [787, 588, 390, 190]}, "seebeck_coefficient_with_scattering_by_density_of_states_microvolt_per_K": {"300 K": [712, 514, 317, 124], "600 K": [754, 556, 357, 152], "900 K": [774, 575, 376, 173]}, "seebeck_coefficient_by_axis_microvolt_per_K": {"best conducting": {"300 K": [719, 521, 322, 121], "600 K": [762, 564, 365, 163], "900 K": [785, 587, 388, 186]}, "second": {"300 K": [712, 514, 315, 114], "600 K": [754, 555, 356, 154], "900 K": [788, 590, 391, 194]}, "third": {"300 K": [670, 472, 272, 68], "600 K": [744, 546, 349, 167], "900 K": [834, 636, 440, 260]}}, "conductivity_over_relaxation_time_1e18_per_ohm_m_s": {"300 K": [0.0088, 0.088, 0.88, 8.2], "600 K": [0.0073, 0.073, 0.73, 6.7], "900 K": [0.0057, 0.057, 0.57, 5.2]}, "conductivity_over_relaxation_time_by_axis_1e18_per_ohm_m_s": {"best conducting": {"300 K": [0.021, 0.21, 2.0, 19], "600 K": [0.017, 0.17, 1.7, 16], "900 K": [0.014, 0.14, 1.4, 12]}, "second": {"300 K": [0.0051, 0.051, 0.51, 4.6], "600 K": [0.0041, 0.041, 0.4, 3.6], "900 K": [0.0031, 0.031, 0.31, 2.8]}, "third": {"300 K": [0.00084, 0.0083, 0.08, 0.52], "600 K": [0.00051, 0.0051, 0.05, 0.41], "900 K": [0.00043, 0.0043, 0.043, 0.4]}}, "fermi_level_below_the_valence_band_top_eV": {"300 K": [-0.16, -0.1, -0.04, 0.04], "600 K": [-0.36, -0.25, -0.12, 0.01], "900 K": [-0.59, -0.41, -0.23, -0.03]}, "conductivity_mass_in_electron_masses": {"300 K": [3.2, 3.2, 3.2, 3.5], "600 K": [3.8, 3.8, 3.9, 4.2], "900 K": [4.9, 4.9, 4.9, 5.4]}, "seebeck_mass_in_electron_masses": {"300 K": [5.6, 5.6, 5.5, 4.4], "600 K": [3.9, 3.9, 3.9, 3.4], "900 K": [3.2, 3.2, 3.2, 2.9]}, "highest_power_factor_over_relaxation_time_1e10_W_per_m_K2_s": {"300 K": 14, "600 K": 18, "900 K": 19}, "doping_at_that_power_factor_per_cm3": {"300 K": 5e+20, "600 K": 7e+20, "900 K": 9e+20}, "seebeck_coefficient_at_that_power_factor_microvolt_per_K": {"300 K": 182, "600 K": 188, "900 K": 196}, "gap_of_these_bands_eV": 5.71}, "structure": {"cell": {"a": 9.33, "b": 6.914, "c": 6.77, "beta": 99.67}, "sites": [["Y", "4e", 0.0303, 0.1193, 0.2299], ["Y", "4e", 0.3496, 0.142, 0.9911], ["Ge", "4e", 0.2993, 0.6009, 0.9911], ["O", "4e", 0.105, 0.1206, 0.918], ["O", "4e", 0.1092, 0.6462, 0.9743], ["O", "4e", 0.2817, 0.0673, 0.2877], ["O", "4e", 0.3617, 0.0717, 0.6724], ["O", "4e", 0.4017, 0.691, 0.4921]], "relaxed_in": "r²SCAN", "starting_structure": "a calculated one from the Alexandria database"}, "ground_state": {"method": "r²SCAN", "program": "dft", "energy_above_hull_meV_per_atom": 0, "magnetic_order": "none"}, "notes_on_the_results": {"notes": ["The bands are r²SCAN's, corrected by a fit to HSE06's own levels at 36 k-points. Near the edges the fit misses a point that is left out of it by about 3 meV, on average.", "The bands have a gap of 5.71 eV, against a gap of 4.61 eV in r²SCAN with spin–orbit coupling.", "Within 0.3 eV of their top, the valence bands have maxima at the zone-boundary point k = (0, 0.5, 0) (one valley, shared by 2 bands), at a point near k = (0.5, 0.3, 0) (2 valleys, 0.22 eV lower) and at the zone-boundary point k = (0.5, 0.5, 0) (one valley, 0.25 eV lower). Here k is in the reciprocal axes of the conventional cell. Valleys with a barrier of under 15 meV between them count as one.", "The values without an axis are for grains of all orientations side by side. In so low a symmetry the axes are the conductivity's principal ones, which are found anew at each doping and temperature. It can conduct under 5% as well along the third as it does at best, so the coefficient there is of little use."]}, "run_times": {"this_property": ["r²SCAN+SOC single point with band energies, 6 runs (32 atoms, 24 k-points): from 17 s (bands at 6 k-points) to 62 s (bands at 43 k-points) on 16 vCPUs, summing to 4.9 min.", "Gaussian-process model of a hybrid's correction to the bands, 3 runs: 1 to 2 s each on 4 vCPUs (AMD EPYC), summing to 5 s.", "HSE06+SOC single point with band energies, 5 runs (32 atoms, 12 k-points, bands at 6 k-points, light settings): 87 s to 2.3 min each on 32 vCPUs (AMD EPYC), summing to 9.8 min.", "BoltzTraP2, band interpolation and Boltzmann transport (32 atoms, 26 bands, 170 irreducible k-points): 5 s on 4 vCPUs (AMD EPYC).", "BoltzTraP2, band interpolation and search for valleys (32 atoms, 26 bands, 170 irreducible k-points): 3 s on 4 vCPUs (AMD EPYC).", "Together these used 6.6 vCPU-hours."]}}